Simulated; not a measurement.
{"formula": "SrMg2", "space_group": "Fd-3m", "property": "orbital make-up of the electronic states", "method": {"name": "r²SCAN, with Löwdin's projections of the states", "program": "our DFT code", "known_error": "In our tests on 61 crystals, our DFT code and VASP agreed within 0.05 eV on a centre and 1 point on a share nine times in ten, but another choice of orbitals often changes a share by 10 to 60% of itself, and typically moves a centre by 0.1 eV, or by 0.3 for an early metal's d and 0.7 for a metal's p."}, "notes": ["Our DFT code projects the states on free atoms' orbitals, made orthogonal by Löwdin's method, and our own script averages over energy, so counts and shares are approximate.", "Densities of states are of both spins, and are converged to about 5%, except beside narrow peaks and in dips. Those at the Fermi level are averaged over about 0.1 eV, so beside a steep edge they take in its tail.", "The empty d shell of Sr is projected on for the shares, and not for the counts.", "The d shell of Sr is wide enough to take in part of the neighbours' states, so its weight at the Fermi level can be too high."], "caution": "Some of these results are doubtful; see the notes after them.", "structure": {"origin_choice": 2, "cell": {"a": 9.107}, "sites": [["Sr", "8a", 0.125, 0.125, 0.125], ["Mg", "16d", 0.5, 0.5, 0.5]], "relaxed_in": "r²SCAN", "starting_structure": "a calculated one from the Open Quantum Materials Database"}, "values": {"states_at_the_fermi_level_per_eV_per_atom": 0.79, "mean_states_per_eV_per_atom_in_ranges_from_the_fermi_level": {"−1.5 to 0 eV": 0.56, "−0.3 to 0 eV": 0.77, "0 to 0.3 eV": 0.66, "0 to 1.5 eV": 0.71}, "shares_at_the_fermi_level_percent": {"Sr 4d": 53, "the rest": 47}, "states_at_the_fermi_level_per_eV_per_atom_of_its_element": {"Sr 4d": 1.26}}, "ground_state": {"method": "r²SCAN", "program": "our DFT code", "energy_above_hull_meV_per_atom": 0, "magnetic_order": "none"}, "notes_on_the_results": {"notes": ["This analysis names no shell of its elements.", "Within 1.5 eV of the Fermi level the density of states, per eV and atom and averaged over about 0.1 eV, is highest (0.93) at +1.25 eV. Within 1.5 eV of the Fermi level it is lowest (0.32) at −1.10 eV.", "The rest of the states lies in shells that aren't named, such as most elements' outer s, or in no orbital, as between the atoms. At the Fermi level it is so large that the named shells are a poor description. Most metals' empty p shells aren't projected on, so their neighbours' counts and shares take in part of that weight."]}, "run_times": {"this_property": ["Our DFT code, r²SCAN single point with density of states (6 atoms, 7×7×7 k-mesh, 13×13×13 k-mesh for the density of states): 12 s on 4 vCPUs (AMD EPYC)."]}}